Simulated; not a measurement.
{"material": "rutile TiO₂ with 1 Be for Ti and 1 O vacancy in 16 formula units, in the lowest arrangement found, stress-free", "wanted": "its permittivity, soft modes and gap, as a capacitor's dielectric", "series": ["rutile TiO₂ with 1 M for Ti and 1 O vacancy in 16 formula units, in the lowest arrangement found, stress-free: M changes", "rutile TiO₂ with n times 1 Be for Ti and 1 O vacancy, in the lowest arrangement found, stress-free: the share changes", "rutile TiO₂ with 1 Be for Ti in 16 formula units, made neutral, in the lowest arrangement found, stress-free: what makes it neutral changes"], "method": "Plane-wave PAW DFT in VASP 6.6.1 (a patched build, r10), at 0 K and without spin, in a neutral periodic cell, Ti₁₅BeO₃₁. It has a cutoff of 600 eV, mostly the GW potentials, a correction for Pulay stress, and 8 k-points, moved a quarter of a step off Γ. The learned potential PET-MAD relaxed all 8 distinct arrangements of the added and missing atoms. It then searched for distortions from 178 shaken starts, and PBEsol relaxed its lowest minimum. The arrangements had two searches, of which the second and longer favoured symmetric ones, and replaced the first only if PBEsol put it 3 meV per formula unit lower. Each functional relaxed the atoms and the lattice itself, and went on downhill wherever a vibration at Γ was unstable, alone or with a strain, whose stiffness was taken from the learned potential. So only distortions with this cell's period were tried. Force constants are by central differences: along all 138 directions in PBEsol, and along the soft and polar ones (16 in r²SCAN+rVV10 and 27 in the LDA) in the others, with PBEsol's between the rest. Optical permittivities and Born charges are by perturbation theory, which VASP doesn't have for meta-GGAs. So each permittivity that is labelled r²SCAN+rVV10 has that functional's structure and forces, but PBEsol's optical part and Born charges on that structure. For fields of 1 MV/cm, the atoms are relaxed at fixed strain under the field's forces on their zero-field Born charges, with the symmetry that the field leaves. Gaps are on a finer mesh through Γ. A hybrid's is for the r²SCAN+rVV10 structure, as PBEsol's gap there plus the hybrid's change from it on a coarse mesh. The dielectric-dependent hybrid is PBE0 with its share of exact exchange set to 1 over PBEsol's mean optical permittivity there.", "definitions": "Permittivities are relative and at fixed strain, for one domain with classical ions at 0 K, and have no part from moving walls, hopping defects or carriers. a, b and c are the conventional axes of the ideal rutile structure, as this cell deforms them. Where it shears them, values along a, b and c are along the three perpendicular directions that lie nearest to them. A mean is a third of the trace. A numerical range is for every force constant being 0.1 eV/Å² stiffer or softer, and a permittivity is given as over a value where a direction that carries a dipole is too flat to resolve. The permittivity between two fields is the change in electric displacement over the change in field, each applied to the relaxed cell. An axis's soft mode is the lowest transverse vibration that gives at least a tenth of the ions' permittivity along it, or else the one that gives most. Where several give about a tenth, a slight change in the forces can change which that is. A negative frequency is an imaginary one. A polar distortion is one that allows a polarisation which the ions on their ideal sites wouldn't, and may be only a dopant's off-centring. Shifts are from the nearest ideal sites, less the anions' mean shift. Their polarisation has no part from the electrons, and includes that of the atoms that move around a dopant or vacancy, which isn't ferroelectricity. Space groups hold within 0.012 Å, and coordinations are Hoppe's effective ones. A cell's framework is the bonds of the cations on Ti's sites, up to 1.3 times each one's mean length. The cell counts as its phase while it keeps most of the ideal framework's bonds, gains few others, and keeps roughly its shape, so it may be tilted, distorted, or rebuilt around a dopant.", "known_errors": ["Against measurements, where the first method is judged by marks that were set beforehand. In these checks alone, a cell with any polar distortion counts as having a 1/ε of 0, since none of the measured crystals is ferroelectric.", "1/ε of rutile, anatase, SnO₂ and GeO₂ at room temperature, in r²SCAN+rVV10, PBEsol and the LDA: 7 values are off by a mean 27%, 31% and 21%, or with signs −23%, −31% and −19% (mark 20%). That misses.", "1/ε of rutile, titanates and BaZrO₃ under 50 K, in r²SCAN+rVV10, PBEsol and the LDA: 6 values are off by a mean 32%, 49% and 31%, or with signs −27%, −49% and −2.7% (mark 20%). That misses.", "1/ε between undoped oxides or their axes, in r²SCAN+rVV10, PBEsol and the LDA: 20 changes are off by 23%, 24% and 26% of their mean size (mark 50%); the sign is right in 20, 20 and 20 of 20 (mark 80%). That passes. Scored again afterwards, with each polar cell's own permittivity: 20 changes are off by 24%, 26% and 26% of their mean size; the sign is right in 20, 19 and 20 of 20.", "1/ε with doping or alloying, in rutile, perovskites and MgO, where Al in rutile has only a sign, in r²SCAN+rVV10, PBEsol and the LDA: 7 changes are off by 132%, 122% and 136% of their mean size (mark 50%); the sign is right in 8, 5 and 7 of 10 (mark 80%). That misses. Scored again afterwards, with each polar cell's own permittivity: 7 changes are off by 62%, 72% and 63% of their mean size; the sign is right in 8, 6 and 7 of 10.", "SrTiO₃'s permittivity between ±1 MV/cm at room temperature, from a fit that is probably extrapolated, and which of two directions in rutile a field lowers more, in r²SCAN+rVV10, PBEsol and the LDA: 1 value is off by 39%, 54% and 17%, or with signs 39%, 54% and 17% (mark 30%); the sign is right in 1, 1 and 1 of 1 (mark 100%). That misses.", "Undoped oxides' soft modes at room temperature, in r²SCAN+rVV10, PBEsol and the LDA: 11 values are off by a mean 17%, 27% and 15%, or with signs −14%, −27% and −9% (mark 15%). That misses.", "Undoped oxides' lattice constants at room temperature, in r²SCAN+rVV10, PBEsol and the LDA: 12 values are off by a mean 0.2%, 0.3% and 1.2%, or with signs −0.2%, −0.3% and −1.2% (mark 0.5%). That passes.", "Undoped oxides' optical permittivity, which for the first method is PBEsol's on its structure, in r²SCAN+rVV10, PBEsol and the LDA: 7 values are off by a mean 15%, 16% and 15%, or with signs 15%, 16% and 15% (mark 10%). That misses.", "Undoped oxides' gaps, mostly optical ones, in HSE06, the dielectric-dependent hybrid, r²SCAN+rVV10, PBEsol and the LDA: 18 values are off by a mean 8%, 6%, 29%, 42% and 40%, or with signs −2.6%, 3.0%, −29%, −42% and −40% (mark 10%); 11 changes are off by 38%, 20%, 38%, 48% and 43% of their mean size (mark 50%); the sign is right in 10, 11, 10, 9 and 10 of 11 (mark 80%). That passes.", "Undoped rutile TiO₂ is much too soft here. Its permittivity in r²SCAN+rVV10 is about 270 along a and 440 along c, against a measured 90 and 167 at room temperature, and 115 and 251 at 4 K (Samara and Peercy). So it probably turns polar too readily with strain or dopants. In PBEsol even the stress-free crystal distorts, by its vibration at (½, ½, ¼), which the real one doesn't.", "A ferroelectric cell's permittivity is that of one frozen domain. So a dopant or strain that makes it more polar can lower it here, and yet raise it at room temperature, by bringing the Curie point nearer. No such permittivity has a check against measurements.", "A finer k-mesh moved a soft mode's force constant by up to 0.1 eV/Å² in rutile, anatase and SrTiO₃, which is about 3% of a permittivity of 100, and 30% of one of 1,000. Equivalent axes can differ by as much. Four cases were repeated whole on finer meshes, which moved their gaps by under 1%.", "In the first 63 repeats in Quantum ESPRESSO, with other potentials, PBEsol's 1/ε differed by a median 3%. Soft crystals differed more: KTaO₃'s permittivity was about 330 here and 2,500 there, and BaO's 109 and 75.", "A doped cell is one arrangement, and not an average over them. So the arrangement, and the cell's shape, can decide the sign of a change, and of a trend with the share.", "The learned potential slightly favours polar forms. Of the first 135 cells that were searched again from another seed, two ended lower, by 1 and 4 meV per formula unit. "], "doubts": ["Some of these results are doubtful; see the notes after them."], "static_permittivity_along_a_b_c": {"r²SCAN+rVV10": [87.1, 97.8, 200], "PBEsol": [99.1, 115, 251], "LDA": [73.6, 85.1, 169]}, "mean_static_permittivity": {"r²SCAN+rVV10": 128, "PBEsol": 155, "LDA": 109}, "principal_static_permittivities": {"r²SCAN+rVV10": [72.1, 111, 202], "PBEsol": [77.3, 127, 260], "LDA": [65.7, 92.6, 170]}, "optical_permittivity_along_a_b_c": {"PBEsol on the r²SCAN+rVV10 structure": [6.47, 6.51, 7.69], "PBEsol": [6.4, 6.45, 7.63], "LDA": [6.52, 6.58, 7.74]}, "along c (the most polarisable axis in PBEsol)": {"static_permittivity's_numerical_range": {"r²SCAN+rVV10": [184, 219], "PBEsol": [226, 284], "LDA": [159, 181]}, "permittivity_between_fields_of_±1_MV_per_cm": {"r²SCAN+rVV10": 160, "PBEsol": 203, "LDA": 147}, "polarisation_gained_in_each_field_uC_per_cm2": {"r²SCAN+rVV10": [12.7, 15.54], "PBEsol": [13.39, 22.34], "LDA": [11.91, 13.85]}, "energy_stored_in_each_field_J_per_cm3": {"r²SCAN+rVV10": [5.67, 7.02], "PBEsol": [5.82, 8.76], "LDA": [5.5, 6.5]}}, "soft_mode_along_a_b_c_per_cm": {"r²SCAN+rVV10": [77, 77, 69], "PBEsol": [70, 70, 63], "LDA": [184, 158, 78]}, "its_share_of_the_ions'_permittivity": {"r²SCAN+rVV10": [0.16, 0.16, 0.48], "PBEsol": [0.19, 0.22, 0.54], "LDA": [0.26, 0.11, 0.42]}, "the_cell's_lowest_and_highest_optical_vibration_per_cm": {"PBEsol": [63, 884]}, "gap_eV": {"r²SCAN+rVV10": 2.4, "PBEsol": 2.06, "LDA": 2.02, "HSE06": 3.6, "dielectric-dependent hybrid": 3.36}, "dielectric-dependent_hybrid's_share_of_exact_exchange": 0.145, "space_group": {"r²SCAN+rVV10": "P1, with a polar distortion", "PBEsol": "P1, with a polar distortion", "LDA": "P1, with a polar distortion"}, "a_b_c_A": {"r²SCAN+rVV10": [4.578, 4.64, 2.938], "PBEsol": [4.589, 4.651, 2.928], "LDA": [4.541, 4.608, 2.907]}, "angles_deg": {"r²SCAN+rVV10": [89.8, 89.8, 89.2], "PBEsol": [89.8, 89.8, 89.2], "LDA": [89.8, 89.8, 89.3]}, "volume_per_formula_unit_A3": {"r²SCAN+rVV10": 31.2, "PBEsol": 31.24, "LDA": 30.41}, "mean_polar_shift_of_Ti_along_a_b_c_A": {"r²SCAN+rVV10": [0.003, -0.006, 0.04], "PBEsol": [0.004, -0.01, 0.052], "LDA": [0.004, -0.007, 0.039]}, "polarisation_of_the_ions'_shifts_by_formal_charges_uC_per_cm2": {"r²SCAN+rVV10": 11.6, "PBEsol": 12.9, "LDA": 11.7}, "what_explains_them_in_r²SCAN+rVV10": {"by_element": {"Ti": {"mean_bond_A": 1.937, "shortest_bond_A": 1.754, "coordination": 5.6, "largest_shift_A": 0.34, "mean_PBEsol_born_charge_along_a_b_c_e": [5.68, 5.79, 6.99]}, "Be": {"mean_bond_A": 1.64, "shortest_bond_A": 1.592, "coordination": 3.7, "largest_shift_A": 1.5, "mean_PBEsol_born_charge_along_a_b_c_e": [2.33, 1.63, 2.58]}, "O": {"largest_shift_A": 0.28, "mean_PBEsol_born_charge_along_a_b_c_e": [-2.82, -2.85, -3.47]}}, "framework's_bonds": {"ideal": 93, "lost": 2, "new": 1}, "cations_on_the_sites_beside_each_anion_vacancy": ["Be Ti Ti"], "valence_edge": {"over_the_mean_potential_at_the_oxygen_cores_eV": 122.66, "elements'_shares": {"O": 0.97}}, "conduction_edge": {"over_the_mean_potential_at_the_oxygen_cores_eV": 125.07, "elements'_shares": {"Ti": 0.95, "O": 0.05}}}, "changes": {"from": "rutile TiO₂, stress-free", "1000 over the mean static permittivity": {"r²SCAN+rVV10": 4.7, "PBEsol": 4.4, "LDA": 5.0, "methods_agree_on_the_sign": "yes"}, "the permittivity between fields of ±1 MV/cm along the most polarisable axis": {"r²SCAN+rVV10": -144.0, "PBEsol": -212.0, "LDA": -125.0, "methods_agree_on_the_sign": "yes"}, "the gap, in eV": {"r²SCAN+rVV10": 0.19, "PBEsol": 0.19, "LDA": 0.18, "HSE06": 0.2, "dielectric-dependent hybrid": 0.36, "methods_agree_on_the_sign": "yes"}}, "r²SCAN+rVV10_structure": {"cell_A": [[4.618, 4.679, 5.89], [4.599, 4.661, -5.861], [-4.557, 4.6, -5.876]], "fractional_positions": {"Ti": "0.1479 0.3525 0.0021; 0.0134 0.0065 0.9980; 0.1108 0.8800 0.4841; 0.0054 0.4903 0.5058; 0.3735 0.6237 0.4994; 0.2479 0.2483 0.5064; 0.6191 0.3725 0.4924; 0.4933 0.9956 0.4982; 0.8729 0.1245 0.4966; 0.2185 0.7265 0.9956; 0.6530 0.8901 0.0003; 0.4936 0.5206 0.9878; 0.8634 0.6046 0.9997; 0.7447 0.2534 0.9844; 0.7451 0.7434 0.4991", "Be": "0.5292 0.1579 0.1232", "O": "0.0840 0.1050 0.4835; 0.2070 0.2783 0.6802; 0.4662 0.0210 0.7027; 0.0236 0.4784 0.2961; 0.0865 0.5906 0.9922; 0.2788 0.2221 0.3026; 0.1408 0.1503 0.0015; 0.3571 0.3497 0.0037; 0.5938 0.1013 0.0022; 0.0320 0.9724 0.8024; 0.2762 0.7324 0.8030; 0.1508 0.6513 0.4998; 0.3414 0.8515 0.4906; 0.5271 0.4814 0.8015; 0.2232 0.7749 0.1899; 0.4001 0.4016 0.5005; 0.5925 0.6006 0.4969; 0.7723 0.2236 0.7995; 0.4647 0.5396 0.1889; 0.6510 0.1508 0.5067; 0.8383 0.3505 0.4878; 0.6964 0.2576 0.1919; 0.9649 0.0231 0.1911; 0.7164 0.7705 0.6978; 0.9703 0.5241 0.6945; 0.5407 0.9845 0.3085; 0.7627 0.7307 0.2943; 0.6527 0.6527 0.0070; 0.8486 0.8496 0.9940; 0.8993 0.3911 0.0078; 0.9064 0.8955 0.5076"}}, "notes_on_the_results": {"doubts": ["The rutile cell is partly rebuilt, since its framework has 1 bond that the ideal phase lacks.", "In r²SCAN+rVV10, PBEsol and the LDA the cell is polar, so its permittivity may be a frozen ferroelectric's, and far from that at room temperature."]}, "run_times": ["a search with the learned potential PET-MAD, 4 runs (47 atoms): 347 to 455 s each on 16 vCPUs (AMD EPYC).", "a search with the learned potential PET-MAD, 4 runs (47 atoms): 319 to 511 s each on 32 vCPUs (AMD EPYC, Intel Xeon).", "PBEsol relaxation in VASP, 18 runs (47 atoms): 149 to 675 s each on 32 vCPUs (AMD EPYC, Intel Xeon).", "PBEsol forces on displaced atoms in VASP, 34 runs (47 atoms): 1,216 to 2,824 s each on 32 vCPUs (AMD EPYC, Intel Xeon).", "r²SCAN+rVV10 relaxation in VASP, 5 runs (47 atoms): 477 to 1,885 s each on 32 vCPUs (AMD EPYC).", "PBEsol permittivity and Born charges by perturbation theory in VASP, 3 runs (47 atoms): 1,728 to 2,245 s each on 32 vCPUs (AMD EPYC, Intel Xeon).", "r²SCAN+rVV10 forces on displaced atoms in VASP, 19 runs (47 atoms): 707 to 3,078 s each on 32 vCPUs (AMD EPYC, Intel Xeon).", "r²SCAN+rVV10 relaxation under constant forces in VASP, 4 runs (47 atoms): 1,367 to 2,366 s each on 32 vCPUs (AMD EPYC, Intel Xeon).", "r²SCAN+rVV10 levels on a fine mesh in VASP (47 atoms): 1,413 s on 32 vCPUs (AMD EPYC).", "PBEsol relaxation under constant forces in VASP, 2 runs (47 atoms): 1,051 to 1,075 s each on 32 vCPUs (AMD EPYC, Intel Xeon).", "PBEsol levels on a fine mesh in VASP, 5 runs (47 atoms): 789 to 1,230 s each on 32 vCPUs (AMD EPYC, Intel Xeon).", "LDA relaxation in VASP, 4 runs (47 atoms): 202 to 540 s each on 32 vCPUs (AMD EPYC, Intel Xeon).", "LDA forces on displaced atoms in VASP, 17 runs (47 atoms): 132 to 2,107 s each on 32 vCPUs (AMD EPYC, Intel Xeon).", "LDA permittivity and Born charges by perturbation theory in VASP (47 atoms): 2,148 s on 32 vCPUs (AMD EPYC).", "LDA relaxation under constant forces in VASP, 2 runs (47 atoms): 736 to 910 s each on 32 vCPUs (AMD EPYC).", "LDA levels on a fine mesh in VASP (47 atoms): 921 s on 32 vCPUs (AMD EPYC).", "HSE06 single point in VASP, 4 runs (47 atoms): 1,078 to 1,622 s each on 32 vCPUs (AMD EPYC, Intel Xeon).", "dielectric-dependent hybrid single point in VASP (47 atoms): 2,003 s on 32 vCPUs (AMD EPYC)."]}